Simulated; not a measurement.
{"formula": "K3Ce2ThS6", "space_group": "C2/m", "property": "relaxed structure and formation energy", "method": {"name": "r²SCAN+rVV10", "program": "our DFT code", "known_error": "On compounds with a large volume per atom in our tests, it missed measured formation enthalpies by 0.06 eV per atom and volumes by 1.7% on average. Its competing phases and elements may have used any of our builds. Put on one zero, their energies agreed within 0.13 meV per atom in nine of ten, but about one magnetic run in fifty ended in another state."}, "notes": ["A learned potential took the relaxation's first steps, and DFT finished it. No distortion of lower symmetry was looked for, except any that an order of spins or orbitals brings, so the crystal may be unstable against one.", "The values with spin–orbit coupling rest on a further run, with no atom moved and the spins started along c. All the others leave it out. In our tests on ThN and ThTe, the coupling raised the formation energy by 0.01 eV per atom in our DFT code, but by 0.06 and 0.03 in VASP.", "The hull is built from a list of measured and predicted phases of these elements, in the same method. Most of those were relaxed by a learned potential and then loosely by DFT, which in a few left the potential's cell as it was.", "In our tests the cohesive energies of Th to Cm missed by up to 1 eV per atom.", "The states at the Fermi level are averaged over about 0.1 eV.", "A label such as K1 counts that element's sites, in the structure's order.", "The formation energy is relative to bcc K, fcc Ce, fcc Th and orthorhombic S₈.", "Our list of phases has no other structure of this formula, so none was compared.", "r²SCAN leaves the 4f electron of trivalent Ce at the Fermi level, which can make an insulator a metal. A partly filled 4f shell has several states in r²SCAN, and a calculation can end in one that is up to 0.1 eV per atom above the lowest.", "Thorium has no stable isotope, so this crystal is radioactive.", "r²SCAN+rVV10 can give a metal moments that are too large, or that the real one lacks, and can choose the wrong order.", "The moment on Ce is the spin alone, without the orbital moment, which opposes the spin and is usually larger."], "caution": "Some of these results are doubtful; see the notes after them.", "structure": {"cell": {"a": 7.247, "b": 12.552, "c": 7.666, "beta": 108.37}, "sites": [["K", "2a", 0, 0, 0], ["K", "4g", 0, 0.3311, 0], ["Ce", "4h", 0, 0.1665, 0.5], ["Th", "2d", 0, 0.5, 0.5], ["S", "4i", 0.2459, 0, 0.7133], ["S", "8j", 0.2338, 0.3373, 0.7132]], "relaxed_in": "r²SCAN+rVV10", "before_relaxation": {"source": "a calculated one from the Alexandria database", "space_group": "C2/m", "cell": {"a": 7.253, "b": 12.561, "c": 7.792, "beta": 108.08}, "sites": [["K", "2a", 0, 0, 0], ["K", "4g", 0, 0.3323, 0], ["Ce", "4h", 0, 0.1666, 0.5], ["Th", "2d", 0, 0.5, 0.5], ["S", "4i", 0.2428, 0, 0.7087], ["S", "8j", 0.233, 0.3365, 0.7087]]}}, "values": {"formation_energy_eV_per_atom": -2.076, "energy_above_hull_meV_per_atom": 22, "cohesive_energy_eV_per_atom": 5.1, "band_gap_eV": 0.0, "states_at_fermi_level_per_eV_per_atom": 0.6, "unenhanced_sommerfeld_coefficient_mJ_per_K2_per_mol_of_atoms": 1.41, "density_g_per_cm3": 4.12, "volume_Å3_per_atom": 27.58, "magnetic_order": "antiferromagnetic", "kind_of_order_is_decided_in_this_method": false, "net_moment_μB_per_formula_unit": 0.0, "formation_energy_with_spin_orbit_eV_per_atom": -2.075, "band_gap_with_spin_orbit_eV": 0.0, "dimensions_of_bonding": 3, "is_polar": false, "nearest_neighbours_Å": {"Th–S": 2.82, "Ce–S": 2.89, "K–S": 3.17}, "neighbours": {"K1": "6 S (4 at 3.17 and 2 at 3.24 Å) [KS₆ octahedron, angles 80 to 100°]", "K2": "6 S (2 at 3.17, 2 at 3.19 and 2 at 3.22 Å) [KS₆ octahedron, angles 80 to 99°]", "Ce": "6 S (2 at 2.89 and 4 at 2.90 Å) [CeS₆ octahedron, angles 85 to 94°]", "Th": "6 S at 2.82 Å [ThS₆ octahedron]", "S1": "1 Th at 2.82 Å, 2 Ce at 2.89 Å and 3 K (2 at 3.19 and 1 at 3.24 Å)", "S2": "1 Th at 2.82 Å, 2 Ce at 2.90 Å and 3 K (2 at 3.17 and 1 at 3.22 Å)"}, "lowest_mixture_of_other_formulas": [{"formula": "KCeS2", "space_group": "R-3m", "share_of_atoms": 0.667, "formation_energy_eV_per_atom": -2.144, "structure_is_from": "the Materials Project"}, {"formula": "K2ThS3", "space_group": "C2/m", "share_of_atoms": 0.25, "formation_energy_eV_per_atom": -1.986, "structure_is_from": "Alexandria"}, {"formula": "ThS", "space_group": "Fm-3m", "share_of_atoms": 0.083, "formation_energy_eV_per_atom": -2.076, "structure_is_from": "the Materials Project"}], "energy_above_that_mixture_meV_per_atom": 22}, "notes_on_the_results": {"notes": ["Through its 6 S, Ce shares edges with 3 Ce and 3 Th. Through its 6 S, Th shares edges with 6 Ce. That count leaves out K.", "The magnetic order is undecided, since the lowest states are too close to rank with confidence.", "Its Fermi level lies about 0.3 eV above a gap of about 0.4 eV, with 2 electrons between them for every 24 atoms."]}, "run_times": {"relaxation_and_ground_state": ["The learned potential PET-MAD, first guess at the structure, which DFT may not use (12 atoms): 12 s on 4 vCPUs (AMD EPYC).", "Our DFT code, r²SCAN+rVV10 single point (12 atoms, 30 k-points, spin-polarised): 2.8 min on 4 vCPUs (Intel Xeon).", "Our DFT code, r²SCAN+rVV10 single point, 16 runs (spin-polarised): from 41 s (24 atoms, 96 k-points, light settings) to 8.1 min (24 atoms, 147 k-points) on 16 vCPUs, summing to 31 min.", "Our DFT code, r²SCAN+rVV10 relaxation (12 atoms, 5×5×5 k-mesh, spin-polarised, 5 steps): 82 s on 16 vCPUs (AMD EPYC).", "Our DFT code, r²SCAN+rVV10 single point, 5 runs (light settings): from 8 s (12 atoms, 160 k-points) to 2.4 min (24 atoms, 90 k-points, spin-polarised) on 16 vCPUs, summing to 5.5 min.", "Our DFT code, r²SCAN+rVV10 single point with band energies (24 atoms, 147 k-points, bands at 126 k-points, spin-polarised): 3.2 min on 16 vCPUs (AMD EPYC).", "Our DFT code, r²SCAN+rVV10 single point with density of states (24 atoms, 30 k-points, 240-point k-mesh for the density of states, spin-polarised): 8.4 min on 16 vCPUs (Intel Xeon).", "Our DFT code, r²SCAN+rVV10+SOC single point with density of states (24 atoms, 30 k-points, 240-point k-mesh for the density of states): 33 min on 16 vCPUs (Intel Xeon).", "Together these used 22 vCPU-hours."]}}